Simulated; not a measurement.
{"formula": "BaSr3Si2", "space_group": "Pmc2_1", "property": "spontaneous polarisation and its reversal", "method": {"name": "r²SCAN, with a search for a non-polar structure from which the Berry phase could be followed, at 0 K", "program": "The DFT code, with our own scripts for that search", "known_error": "The error of these figures isn't known, since our tests against measurement counted no such run."}, "notes": ["Of four far references that were found, DFT was given only the two that a learned potential, PET-OMat, chose after relaxing each itself. No value here is the potential's.", "References were sought only in the crystal's primitive cell. An antipolar order that needs a larger cell wasn't tried, and could lie far lower, even below the crystal.", "The search can miss a real ferroelectric, as in our tests it did NaNO₂, which reverses by turning its groups."], "caution": "Some of these results are doubtful; see the notes after them.", "structure": {"cell": {"a": 5.198, "b": 9.618, "c": 8.353}, "sites": [["Ba", "2a", 0, 0.0756, 0], ["Sr", "2a", 0, 0.3314, 0.3726], ["Sr", "2b", 0.5, 0.174, 0.6678], ["Sr", "2b", 0.5, 0.4254, 0.0439], ["Si", "2a", 0, 0.3547, 0.7589], ["Si", "2b", 0.5, 0.1516, 0.2786]], "relaxed_in": "r²SCAN", "starting_structure": "a calculated one from the Alexandria database"}, "values": {"spontaneous_polarisation_μC_per_cm2": null, "switching_barrier_upper_bound_meV_per_atom": null, "polar_well_depth_upper_bound_meV_per_atom": null, "ideal_switching_field_upper_bound_MV_per_cm": null}, "ground_state": {"method": "r²SCAN", "program": "dft", "energy_above_hull_meV_per_atom": 4, "magnetic_order": "none"}, "notes_on_the_results": {"notes": ["This run failed a check, so its figures are only in these notes, as calculated, and aren't given as values. The non-polar structure that was found is so distant that, without a firm path to it, it says little of the polar well.", "No polarisation or barrier is given. The reference is a non-polar structure halfway to the reversed crystal, but it has no gap, or one under 0.15 eV, in r²SCAN (whose gaps are usually too narrow). Each atom is taken straight to a nearby place of its kind in the reversed copy, so routes on which a group turns far, and most on which layers slide, aren't tried.", "Relaxed with its symmetry held, the reference has space group Pmma, and came out 95.2 meV per atom above the crystal.", "With its own axes and origin, it has a = 7.771 Å, b = 5.444 Å and c = 9.431 Å, with Ba at 2a (0, 0, 0), Sr at 2d (0, 0.5, 0.5), Sr at 2e (0.25, 0, 0.3357), Sr at 2f (0.25, 0.5, 0.8307), Si at 2e (0.25, 0, 0.6644) and Si at 2f (0.25, 0.5, 0.1695).", "Another reference, in space group P2/c, lies 171 meV per atom above the crystal. It gives no polarisation, since it has no gap, or one under 0.15 eV, in r²SCAN (whose gaps are usually too narrow).", "The search found only far references, which take a large shear, or a shift of over 1.2 Å for some atom or 0.56 Å as a root mean square. A real crystal may well not switch by so long a route.", "The remaining notes are on the crystal's structure and ground state.", "In r²SCAN, a gap as narrow as this crystal's is often half the real one, or less."]}, "run_times": {"this_property": ["The learned potential PET-OMat, screening of polarisation-switching paths (12 atoms, 4 paths): 34 s on 4 vCPUs (AMD EPYC).", "r²SCAN relaxation, 5 runs (12 atoms): from 11 s (54 k-points, 2 steps) to 44 s (90 k-points, 5 steps) on 16 vCPUs (Intel Xeon), summing to 1.9 min.", "r²SCAN single point (12 atoms, 108 k-points): 11 s on 4 vCPUs (AMD EPYC).", "r²SCAN single point with band energies, 2 runs (12 atoms, 60 k-points): 11 s (bands at 88 k-points) and 33 s (bands at 362 k-points) on 16 vCPUs (Intel Xeon).", "r²SCAN single point with band energies, 2 runs (12 atoms, 60 k-points): 12 s (bands at 18 k-points) and 15 s (bands at 30 k-points) on 4 vCPUs (AMD EPYC).", "Together these used 46 vCPU-minutes."]}}